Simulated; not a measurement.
{"film": "amorphous In–Ta oxide (In:Ta = 5:1)", "defect": "an oxygen vacancy", "series": "Oxygen vacancies in amorphous In–Ta oxide (In:Ta = 5:1), from site to site", "method": "Plane-wave PAW DFT in our DFT code, at the one k-point (¼, ¼, ¼) and at the film's own fixed lattice. r²SCAN found the structures, with the middle of a smooth cutoff at 330 eV in the searches and then at 540 eV. HSE06, DD-PBE0 and HISS are single points at those structures, at 510 eV. DD-PBE0 has 1/ε∞ = 0.243 of exact exchange, by the film's calculated ε∞, and HISS is a double range-separated hybrid. An even number of electrons was relaxed without spin, and then tested for a lower magnetic state in r²SCAN, but in the hybrids' single points only at saddles with a narrow gap, and where Ta has about a fifth or more of r²SCAN's highest filled level. \"HSE06, relaxed\" is no single point, but has each structure converged again in HSE06. At each charge DFT relaxed starting structures about the site, and for a full shell that stayed there a learned potential proposed more. The lowest form at the site was taken, which needn't be the lowest in the cell. Where hops were searched, it then settled, step by step, into any lower minimum that it reaches with its electrons kept, either over less than 0.2 eV or, if that minimum is no hop away, by a way no higher than its lowest hop. Values are for the settled form unless they say otherwise. No search was made for single electrons on one or two Ta ions, which r²SCAN may not hold. A vacancy lies at that O site of the perfect film which is left over when all O are matched to those by the least movement, so it can move while trapped electrons stay on some of the same metals. An ionised one often settles at another site, and its main level then includes that move. Annealing, which wasn't done, would let an ionised one find lower sites and the glass close up further about it, and so raise its levels. Where no other start held two electrons, some moved metals or an O by 1 to 3 Å to make room for them, and how fast such a form arises is unknown. A formation energy has the Fermi level at the conduction edge, counts O from ½O₂ and H from ½H₂ at rest, and has Kumagai and Oba's correction for a charge's images. A level (q/q′) is the Fermi level at which those charges tie. Levels are counted from the same method's conduction edge in the perfect cell, with its atoms at rest, so a negative one is in the gap and a positive one in the band. That edge is at Γ, from a 2×2×2 mesh. Electrons that spread over more than a quarter of the atoms are the band's, and give no value. Atoms' shares and charges, lengths and harmonic wavenumbers are r²SCAN's. A free energy adds the ideal gas and three modes for each atom that comes or goes, and no other change in the film's vibrations or edges. To see whether the glass itself had relaxed, each full shell's form was undone, with any missing O put back in the best of up to 25 holes. A form one hop away wasn't, and may include such a gain. It's the end of one of the lowest few hops, and others may end lower. A metal counts as bonded to O and to H within 2.65 and 2.45 Å for In and 2.6 and 2.3 Å for Ta. A bond to O is broken or made if it passes that by 0.15 Å on both sides. Coordinates are in Å from the O, the vacant site, the H or the middle of two H.", "film's_making": "The film is modelled by 6 cubic and periodic cells of 160 atoms, with no surface and no hydrogen of their own. They're fully oxidised (In at +3, Ta at +5), so no cation dopes them, and they have no carriers. A learned potential cooled each from a melt, at 30 K/ps from 1,900 to 700 K, at no pressure. Its cations began mixed at random, and cells so small can't show whether they would separate. r²SCAN relaxed the cells to zero pressure, though a cube keeps a shear stress, mostly of 1 to 2 GPa, and aged them: it put a vacancy (neutral, and +2) or a proton at each O, or a hydride beside each metal atom, relaxed, undid that and relaxed again, and kept forms that were over 0.04 eV lower with no O–O or metal–metal bond. A wider search can still find lower ones. A sputtered or ALD film isn't made so, and its structure may differ.", "known_errors": "A random sample of defects was repeated, across some tens of amorphous oxides of In or Sn with various other cations. At the same structures, 34 r²SCAN levels differed in VASP by 0.03 eV, and 70 formation energies by 0.05 (root mean squares; 2 and 4% of the gap). From each method's conduction edge, 136 levels lay on average 0.53 eV higher in r²SCAN than in the RPA with G₀W₀'s edge, and 0.38 higher in HSE06 (20 and 14% of G₀W₀'s gap). DD-PBE0's and HISS's differed from the RPA's by 2 and 4% of it (root mean squares), though their gaps are 19 and 23% wider. None of those was a one-electron level, or that of a hydroxyl's own search. The following tests are of the same methods in amorphous In–Ga–Zn oxides, and not in this film. At 34 sites r²SCAN's search was repeated with twice the effort and another seed. Of their 60 forms, 49 kept their energy within 0.05 eV. Seven came out lower, by up to 0.4 eV (about 30% of r²SCAN's gap), and four higher, by up to 0.75. Forms in five compositions were relaxed again in cells eight times as large, in r²SCAN at the lower cutoff and with no new search. Some bare vacancies then gave their electrons to the band, and fell by 0.4 to 1.5 eV (30% of r²SCAN's gap or more), so the small cell can hold forms that a film wouldn't. They were all three neutral ones whose filled level lay within 0.3 eV of the conduction edge, three of 13 from there to 0.7, and seven of nine at +1 within 0.6, but none of 13 deeper forms. With electrons kept at the defect, 39 levels moved by 0.05 eV (root mean square; 4% of that gap), and 81 formation energies by 0.06, but 20 others, in which more than five atoms move over 0.5 Å, by 0.18 (15%). Where the ionised vacancy barely stays at its site, how far it settles depends on the search. ", "lab_check": "Nothing that this method gives for defects in this film has been checked against measurements. Against six measured amorphous oxides with Sn or Mg, HSE06's gaps were on average 31% too narrow, and HISS's and DD-PBE0's 12 and 15% off (root mean squares). What follows is of the same method in oxides of In, Ga and Zn alone. We found no measured thermodynamic level or formation energy of this defect in an amorphous film, so those and their trends with composition are unchecked. In crystalline ZnO, each method makes the vacancy deep, with no stable +1 charge, as is observed. Its filled level's depth there was 32% (1.0 eV) less than its absorption peak's energy in HSE06, which misses our bar of 0.8 eV, and 9 to 11% less in DD-PBE0 and HISS. With no bar set, 53 neutral vacancies' filled levels in amorphous InGaZnO₄ were compared with the mean optical depths of states in two sorts of transistor, which were put down to vacancies only by comparison with DFT. On average HSE06's were 17 and 31% too shallow, DD-PBE0's 36 and 13% too deep, and HISS's within 15%. HSE06's gap of amorphous InGaZnO₄ is 21% under measured ones, and DD-PBE0's and HISS's are 8 to 9% over.", "cell": {"atoms": "In50 Ta10 O100", "side_Å": 12.8, "film's_density_g/cm³": 7.25}, "site": "cell 4, site 72 (In4), an O that was chosen at random, apart from its cell's others", "that_O_in_the_perfect_film": {"its_metals_(and_how_many_O_each_has)": "In at 2.15 Å (5 O), In at 2.17 Å (6 O), In at 2.27 Å (5 O), In at 2.51 Å (6 O)", "Bader_charge_e": -1.27, "electron's_potential_energy_over_the_mean_at_O_eV": 0.07, "atoms_within_3.5_Å_xyz": "O 0.00 0.00 0.00; In -0.76 -0.33 1.98; In 1.54 -1.42 -0.57; In -1.38 -0.73 -1.65; In 0.37 1.84 -1.68; O 1.35 -0.09 -2.38; O -0.31 -2.49 -1.13; O 0.76 2.39 1.62; O -1.10 2.85 -0.52; O -1.90 1.46 2.04; O -1.85 -2.06 1.55; O -3.11 -0.24 -0.61; O -1.04 0.88 -2.94; O 2.65 0.25 2.05"}, "cell's_gap_eV": {"r²SCAN": 1.68, "HSE06": 2.68, "DD-PBE0": 3.33, "HISS": 3.62, "HSE06, relaxed": 2.74}, "calculated_static_permittivity_in_the_correction": 18.8, "charges": [{"charge": "+2", "starting_structures": "30, of which 9 went to another place or bonding", "has_settled_at_another_O_site": {"its_metals_(and_how_many_O_each_has)": "Ta at 2.02 Å (6 O), In at 2.07 Å (5 O), In at 2.15 Å (5 O)", "Bader_charge_e": -1.27, "electron's_potential_energy_over_the_mean_at_O_eV": 0.19}, "from_the_chosen_site_Å": 3.36, "film's_change": {"furthest_move": "O by 3.41 Å", "move_over_0.5_Å": "6 O", "bonds_broken": "6 In–O and 1 Ta–O", "bonds_made": "10 In–O and 1 Ta–O"}, "atoms_within_3.5_Å_xyz": "O 0.47 1.28 0.26; In 0.94 1.00 -1.73; O -1.92 -0.16 1.16; Ta -0.96 1.54 1.39; In 1.02 -2.04 0.32; O 2.33 -0.79 -0.87; O 0.61 -0.84 -2.62; O -0.53 -2.76 -0.82; O 1.49 -1.31 2.20; O -2.10 2.19 -0.21; O -0.16 0.85 2.96; In -1.22 -1.76 -2.62; O -2.69 -0.24 -2.09", "formation_energy_eV": {"r²SCAN": 2.33, "HSE06": 2.31, "DD-PBE0": 2.92, "HISS": 3.25, "HSE06, relaxed": 2.36}, "of_which_the_images'_correction_in_r²SCAN_eV": 0.2, "formation_energy_at_the_chosen_site,_before_it_settles_eV": {"r²SCAN": 3.45, "HSE06": 3.71, "DD-PBE0": 4.3, "HISS": 4.94}}, {"charge": "+1", "starting_structures": "3, of which 1 gave electrons to the conduction band", "trapped_electrons": {"of_the_highest_filled_level": "In with 4 O has 24% (and gains 0.33 e), In with 5 O has 15% (and gains 0.26 e)", "closest_of_those_metals": "In–In at 3.40 Å, against 3.60 in the perfect film"}, "film's_change": {"furthest_move": "O by 0.58 Å", "move_over_0.5_Å": "1 O", "bonds_made": "1 In–O"}, "trapped_electrons'_Kohn–Sham_level_eV": {"r²SCAN": -0.73, "HSE06": -1.22, "DD-PBE0": -1.85, "HISS": -1.77, "HSE06, relaxed": -1.15}, "formation_energy_eV": {"r²SCAN": 3.85, "HSE06": 3.84, "DD-PBE0": 4.14, "HISS": 4.59, "HSE06, relaxed": 3.86}, "of_which_the_images'_correction_in_r²SCAN_eV": 0.07}, {"charge": "0", "starting_structures": "34, of which 4 gave electrons to the conduction band", "trapped_electrons": {"of_the_highest_filled_level": "In with 4 O has 22% (and gains 0.61 e), In with 5 O has 16% (and gains 0.48 e)", "closest_of_those_metals": "In–In at 2.96 Å, against 3.60 in the perfect film"}, "film's_change": {"furthest_move": "O by 0.50 Å", "bonds_made": "1 In–O"}, "atoms_within_3.5_Å_xyz": "In -0.44 -0.54 1.84; In 1.42 -1.39 -0.30; O 1.06 -0.09 -2.23; In -1.36 -0.75 -1.96; O -1.67 1.23 1.63; O -0.40 -2.40 -1.10; O 0.92 2.27 1.44; In 0.36 2.02 -1.97; O -3.00 -0.31 -0.71; O -0.99 2.89 -0.61; O -1.90 -2.14 1.60; Ta -0.79 2.94 1.30; O -1.22 1.05 -2.98; In 3.04 1.53 0.47; O 3.42 -0.29 -0.62", "trapped_electrons'_Kohn–Sham_level_eV": {"r²SCAN": -0.8, "HSE06": -1.35, "DD-PBE0": -1.98, "HISS": -1.86, "HSE06, relaxed": -1.46}, "formation_energy_eV": {"r²SCAN": 3.46, "HSE06": 3.24, "DD-PBE0": 3.24, "HISS": 3.69, "HSE06, relaxed": 3.22}, "a_lower_form_one_hop_away": {"hop": "the vacancy moves", "barrier_in_r²SCAN_eV": 1.59, "formation_energy_eV": {"r²SCAN": 3.34, "HSE06": 3.09, "DD-PBE0": 3.09, "HISS": 3.54, "HSE06, relaxed": 3.08}}}], "level_(+2/0)_from_the_conduction_edge_eV": {"r²SCAN": 0.57, "HSE06": 0.46, "DD-PBE0": 0.16, "HISS": 0.22, "HSE06, relaxed": 0.43}, "that_level_with_the_lower_forms_one_hop_away_eV": {"r²SCAN": 0.5, "HSE06": 0.39, "DD-PBE0": 0.08, "HISS": 0.14, "HSE06, relaxed": 0.36}, "stable_charge_at_the_conduction_edge,_before_any_hop": {"r²SCAN": "+2", "HSE06": "+2", "DD-PBE0": "+2", "HISS": "+2", "HSE06, relaxed": "+2"}, "those_methods_agree_on_it": true, "levels_with_every_charge_at_the_chosen_site_eV": {"(+2/0)": {"r²SCAN": 0.01, "HSE06": -0.24, "DD-PBE0": -0.53, "HISS": -0.63}, "(+2/+1)": {"r²SCAN": 0.41, "HSE06": 0.13, "DD-PBE0": -0.16, "HISS": -0.35}, "(+1/0)": {"r²SCAN": -0.39, "HSE06": -0.6, "DD-PBE0": -0.91, "HISS": -0.9, "HSE06, relaxed": -0.64}}, "correlation_energy_U_there,_the_second_electron's_level_less_the_first's_eV": {"r²SCAN": -0.79, "HSE06": -0.73, "DD-PBE0": -0.74, "HISS": -0.54}, "note_on_the_runs": "A run of rough relaxations has up to four, with the time of all and the steps of the longest.", "run_times": ["rough r²SCAN relaxations of a search, in our DFT code, 43 runs (159 to 160 atoms): 97 to 2,393 s each on 4 vCPUs (AMD EPYC, AMD EPYC 9755, Intel Xeon).", "relaxations with a learned potential, and not DFT, 2 runs (159 atoms): 6 to 7 s each on one shared H100.", "r²SCAN relaxation and single point, in our DFT code, 5 runs (159 to 160 atoms): 233 to 881 s each on 8 vCPUs (AMD EPYC, AMD EPYC 9755, Intel Xeon, Intel Xeon 6975P-C).", "single points in HSE06, DD-PBE0, HISS, with the search for lower states, in our DFT code, 5 runs (159 to 160 atoms): 43 to 187 s each on one H100.", "HSE06 relaxation and single point, in our DFT code, 5 runs (159 to 160 atoms): 24 to 72 s each on one H100.", "the molecule O₂ in each method, in our DFT code (2 atoms): 53 s on one H200.", "r²SCAN force constants by finite differences, in our DFT code (160 atoms): 252 s on 8 vCPUs (AMD EPYC 9755).", "single points in r²SCAN, HSE06, DD-PBE0, HISS, with the search for lower states, in our DFT code (160 atoms): 166 s on one H100.", "single points in HSE06, with the search for lower states, in our DFT code (160 atoms): 59 s on one H100."]}